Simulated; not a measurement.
{"formula": "Sm6RuO12", "space_group": "R-3", "property": "band gap", "method": {"name": "HSE06, without phonons or spin–orbit coupling", "program": "our DFT code", "known_error": "In our one test on a magnet of a 4d or 5d metal HSE06's gap was about 2 eV wider than the measured one, and in 44 magnetic insulators of 3d metals it missed by 0.7 eV on average."}, "notes": ["Real 4f levels can lie within the gap, and absorb light below it.", "Coordinates of k are in the reciprocal axes of the conventional cell.", "The remaining notes are on the crystal's structure and ground state.", "Sm is calculated as trivalent, with its 4f electrons held in the core, so their moment and levels are left out. Its PAW file is pslibrary's, regenerated with an added f projector that was set by agreement with VASP.", "Sm's empty 4f level may really lie below the conduction band, and narrow the gap.", "r²SCAN can choose the wrong magnetic order, or give one to a crystal that really has none."], "caution": "Some of these results are doubtful; see the notes after them.", "values": {"band_gap_eV": 1.03, "gap_type": "direct", "valence_top_at": "zone-boundary point k = (0.5, 0, 0.5)", "conduction_bottom_at": "zone-boundary point k = (0.5, 0, 0.5)", "least_direct_gap_eV": 1.03}, "structure": {"cell": {"a": 9.967, "c": 9.566}, "sites": [["Sm", "18f", 0.0462, 0.2573, 0.6451], ["Ru", "3a", 0, 0, 0], ["O", "18f", 0.0364, 0.2255, 0.4028], ["O", "18f", 0.0418, 0.182, 0.8913]], "relaxed_in": "r²SCAN", "starting_structure": "a calculated one from the Alexandria database"}, "ground_state": {"method": "r²SCAN", "program": "our DFT code", "energy_above_hull_meV_per_atom": 31, "band_gap_eV": 0.1, "magnetic_order_without_4f_moments": "ferromagnetic"}, "notes_on_the_results": {"notes": ["Both edges belong to the majority spin.", "HSE06 can hold up moments and open a false gap in a compound of a 4d or 5d metal that is really a metal, as many ruthenates and molybdates are.", "The remaining notes are on the crystal's structure and ground state.", "A distortion to a lower symmetry strains the crystal by up to 0.7% and shifts atoms by up to 0.04 Å, which is averaged out in the structure that is given.", "The ground state leaves out spin–orbit coupling, which is strong on Ru, and can change or remove the moments, and with them the order and any gap."]}, "run_times": {"this_property": ["Our DFT code, HSE06 single point with band energies (19 atoms, 36 k-points, bands at 8 k-points, spin-polarised): 13 min on 16 vCPUs (Intel Xeon)."]}}